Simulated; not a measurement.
{"formula": "BaTm2CuO5", "space_group": "Pnma", "property": "the electronic and static permittivities, Born charges and optical vibrations at Γ", "method": {"name": "the dielectric response, starting from the crystal as relaxed in LDA", "program": "our DFT code", "run_in": "LDA", "as_run": ["Our DFT code calculated the response to a field and the vibrations at Γ by perturbation theory in LDA, for the relaxed crystal, in its magnetic order and averaged over that order's domains. The k-mesh may be coarse for the vibrations. It wasn't refined further, since a small error in their forces would change the static permittivity by under 4%."], "by_quantity": ["birefringence: LDA, of the electrons alone, at long wavelengths; in size", "refractive index: LDA, of the electrons alone, at long wavelengths"], "in_general": "Perturbation theory gives the electronic permittivity and, except in most magnets, the Born charges. Where it can't take the ground state's functional, another stands in. Harmonic vibrations give the ions' part. Against measurements, r²SCAN's electronic permittivity was typically 5% off (HSE06's 2%), at worst 31% high or 66% low, and the top frequency 3%. Across 120 crystals, r²SCAN's static permittivity was typically 4% off below 20, and 21% above. Our DFT code gives the electrons' response and force constants. A repeat uses VASP. Our own scripts take slopes where runs give only forces or Berry phases, impose symmetry and sum rules, find the modes, and apply Gonze and Lee's formulas.", "caveats": ["In our tests r²SCAN's ε∞ was 7% above measurement in GaAs, but 29% in Cu₂O, whose band edge has d states.", "Our PAW files hold the 4f electrons of Tm in the core, as those of a trivalent ion, so its 4f moments and levels are left out unless a method treats that shell by name."]}, "caution": "Some of these results are doubtful; see the notes after them.", "values": {"electronic_permittivity": 8.67, "static_permittivity": 20.6, "refractive_index": 2.945, "birefringence": 1.047, "lowest_optical_vibration_at_Γ_in_cm⁻¹": 67, "highest_vibration_at_Γ_without_the_longitudinal_shift_in_cm⁻¹": 621, "highest_vibration_at_Γ_with_the_longitudinal_shift_in_cm⁻¹": 622}, "structure": {"cell": {"a": 11.816, "b": 5.501, "c": 6.911}, "sites": [["Ba", "4c", 0.0957, 0.25, 0.0701], ["Tm", "4c", 0.2116, 0.25, 0.6166], ["Tm", "4c", 0.4252, 0.25, 0.899], ["Cu", "4c", 0.3398, 0.25, 0.2864], ["O", "4c", 0.3985, 0.25, 0.5839], ["O", "8d", 0.0665, 0.5045, 0.6644], ["O", "8d", 0.2271, 0.0023, 0.3586]], "relaxed_in": "LDA", "starting_structure": "a calculated one from the Materials Project"}, "notes_on_the_results": {"notes": ["Our DFT code calculated the response to a field and the vibrations at Γ by perturbation theory in LDA, for the relaxed crystal, in its magnetic order and averaged over that order's domains. The k-mesh may be coarse for the vibrations. It wasn't refined further, since a small error in their forces would change the static permittivity by under 4%.", "Electronic permittivity ε∞, with the ions held: 10.09 along a, 10.87 along b and 5.06 along c, with a mean of 8.67. Well below the gap and above the vibrations, the mean gives a refractive index of 2.945, and the birefringence is 1.047. In LDA, whose gaps are usually too narrow, the least direct gap is only 0.61 eV, so the index and the figures that follow from it may be too large. In our tests r²SCAN's ε∞ was 7% above measurement in GaAs, but 29% in Cu₂O, whose band edge has d states.", "Born charges in e, as means over directions, with their range over an element's sites: Ba +2.85, Tm +3.67 to +4.12, Cu +1.40, O −2.63 to −2.32.", "Static permittivity, with the ions free and the cell held: 21.2 along a, 22.6 along b and 17.8 along c, with a mean of 20.6. Of the 11.9 that the ions add to the mean, 1.58 comes from the vibration at 279 cm⁻¹ (kinetic energy 82% O and 12% Tm), 1.29 from that at 213 cm⁻¹ (44% Cu, 36% O and 20% Tm) and 1.15 from that at 317 cm⁻¹ (77% O and 19% Cu). The lowest vibration that adds 0.1 or more is at 100 cm⁻¹ (53% Ba and 42% Tm), and adds 0.18. The polar vibrations' mean frequency, weighted by what each adds and taken over inverse squares, is 187 cm⁻¹.", "Optical vibrations at Γ, without the longitudinal shift, run from 67 to 621 cm⁻¹, and number 105. The lowest one's kinetic energy is 58% Tm, 20% Ba and 13% O, and the highest one's 100% O. With the field that a long polar wave brings, the highest frequency in any direction is 622 cm⁻¹."], "on_the_method": {"caveats": ["In LDA, whose gaps are usually too narrow, the least direct gap is only 0.61 eV, so the index and the figures that follow from it may be too large."]}}, "run_times": {"this_calculation": ["Our DFT code, LDA DFPT Γ-point phonons, permittivity and Born charges with their ground state (72 atoms, 54 k-points, spin-polarised): 17 h on 32 vCPUs (AMD EPYC)."]}}